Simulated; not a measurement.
{"formula": "C14H14CoN8O2", "space_group": "P2_1/c", "property": "magnetic ordering temperature, exchange couplings and magnons", "method": {"name": "r²SCAN+rVV10 fit to collinear orders' energies, with a classical Monte Carlo", "program": "The DFT code and UppASD 6.0.2", "known_error": "On insulators in our tests, it came within a quarter of the measured ordering temperature for 8 of 17, and was mostly too high."}, "notes": ["These values belong to the calculated collinear order, which may well not be the real one, and another order would have others.", "The couplings are from the energies of collinear orders, with the relaxed crystal held. 13 runs were made, in cells of up to 156 atoms. The k-meshes have 8 to 18 points.", "The Curie–Weiss temperature is much rougher than an ordering temperature, and can have the wrong sign where couplings compete.", "A coupling's neighbours are the number of such pairs that an atom of its first site has, on average.", "With the same couplings, quantum spins S would have mean-field and Curie–Weiss temperatures (S + 1)/S times as large as these classical ones.", "The remaining notes are on the crystal's structure and ground state.", "r²SCAN makes azides too stable beside N₂. So an azide can seem stable though the real one would release energy by giving off N₂.", "Without a U, the gap in r²SCAN+rVV10 of a compound with moments on an open d shell can be several times too narrow.", "r²SCAN+rVV10 can choose the wrong magnetic order, or give one to a crystal that really has none."], "caution": "Some of these results are doubtful; see the notes after them.", "values": {"neel_temperature_K": 46, "mean_field_temperature_K": 111, "curie_weiss_temperature_K": -111, "model_keeps_the_order": true, "magnon_bandwidth_meV": 19, "fastest_magnon_speed_km_per_s": 12, "mean_spins_with_what_they_induce_μB": {"Co": 3.0}, "chief_couplings": [{"pair": "Co–Co", "distance_Å": 5.7, "neighbours": 4, "spins": "opposed", "J_meV": -7.15}]}, "structure": {"cell": {"a": 11.478, "b": 8.32, "c": 7.804, "beta": 94.16}, "sites": [["Co", "2a", 0, 0, 0], ["C", "4e", 0.1237, 0.1761, 0.5202], ["C", "4e", 0.2035, 0.0583, 0.4837], ["C", "4e", 0.2436, 0.1242, 0.9321], ["C", "4e", 0.3069, 0.1028, 0.4143], ["C", "4e", 0.328, 0.2336, 0.8914], ["C", "4e", 0.3732, 0.6921, 0.909], ["C", "4e", 0.3929, 0.52, 0.8626], ["O", "4e", 0.4757, 0.021, 0.2831], ["N", "4e", 0.0552, 0.6008, 0.2771], ["N", "4e", 0.0813, 0.7223, 0.215], ["N", "4e", 0.1107, 0.661, 0.6445], ["N", "4e", 0.1412, 0.1677, 0.9915], ["H", "4e", 0.0423, 0.1434, 0.5729], ["H", "4e", 0.1831, 0.5664, 0.0057], ["H", "4e", 0.2561, -0.0037, 0.915], ["H", "4e", 0.2906, 0.7325, 0.8443], ["H", "4e", 0.3651, 0.7044, 0.047], ["H", "4e", 0.4078, 0.1917, 0.84], ["H", "4e", 0.4442, 0.7333, 0.3692]], "relaxed_in": "r²SCAN+rVV10", "starting_structure": "a measured one from the Crystallography Open Database"}, "ground_state": {"method": "r²SCAN+rVV10", "program": "dft", "energy_above_hull_meV_per_atom": 288, "magnetic_order": "antiferromagnetic"}, "notes_on_the_results": {"notes": ["They are fitted to E = −Σ J e·e over pairs of unit vectors, so a positive J favours parallel spins. There are 4 couplings, out to 11.5 Å, which take in those of longer bonds. Of the couplings, 3 are too small to tell from none, and taken as none. The fit misses the energies by 0.63 meV per spin, where those energies span 29 meV per spin. So large a misfit could hide weak couplings that matter, so the results are rough.", "All of one atom's couplings add up to: Co +28.6 meV. In such a sum each counts as positive where it favours this order. In the model, parallel spins lie 29 meV per spin above this order, with the structure held.", "In the model this order is stable against every small turn, so no spiral, canting or other order lies lower.", "In one direction its order has next to no stiffness, since its layers or chains are hardly coupled or since couplings cancel, and a lone layer or chain of such spins never quite orders. So the Monte Carlo's figure is only an estimate: the temperature at which the order spreads across the finite sample that was simulated, or across one of its layers. Whether and where the real crystal orders would depend on its anisotropy and on quantum fluctuations, which are left out.", "The magnons are from linear spin-wave theory without anisotropy. The long waves' speed in the slowest direction couldn't be settled."]}, "run_times": {"this_property": ["r²SCAN+rVV10 single point, 13 runs (spin-polarised): from 27 s (78 atoms, 18 k-points) to 57 s (156 atoms, 8 k-points) on 16 vCPUs (AMD EPYC), summing to 8.9 min.", "UppASD, classical Heisenberg Monte Carlo temperature scan with the model's ground state and spin waves (2 spins and 4 couplings per cell, supercells of some thousands of spins): 29 s on 16 vCPUs (AMD EPYC).", "Together these used 2.5 vCPU-hours."]}}